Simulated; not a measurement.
{"formula": "TlAc2PaS6", "space_group": "R3", "property": "effective masses", "method": {"name": "r²SCAN+rVV10 without spin–orbit coupling or phonons, as the bare bands' conductivity masses, averaged over each edge's carriers at 300 K", "program": "The DFT code and BoltzTraP2 26.3.1"}, "notes": ["A carrier's mass is the harmonic mean over directions.", "The distance to the next band is the least at one k-point, among the states within 0.1 eV of the edge.", "A density-of-states mass gives the effective density of states at 300 K, and can lie under the conductivity mass where a band isn't parabolic.", "Values are capped at 50 mₑ. A heavier mass is only rough, and the interpolation's noise can make it far too light.", "In reality an actinide's 5f bands are much changed by spin–orbit coupling and by correlation, which are left out, so the figures for any edge that is made of them are only a rough guide.", "Coordinates of k are in the reciprocal axes of the conventional cell.", "The remaining notes are on the crystal's structure and ground state.", "Few compounds of Pa have been made, so a missing competing phase is likelier than usual.", "The gap in r²SCAN+rVV10 is typically 20 to 30% too narrow, by our tests.", "With spin–orbit coupling a gap in r²SCAN+rVV10 is usually too narrow, so it needn't be nearer the real one than the gap without."], "caution": "Some of these results are doubtful; see the notes after them.", "values": {"electron_mass_mₑ": "over 50", "electron_masses_by_direction_mₑ": {"in the ab plane": "over 50", "along c": "over 50"}, "electron_density_of_states_mass_mₑ": 22, "effective_density_of_conduction_states_at_300_K_per_cm3": 2.6e+21, "conduction_bottom_at": "zone-boundary point k = (0.5, 0, 0.5)", "distance_to_the_next_conduction_band_eV": 0.17, "hole_mass_mₑ": 1.7, "hole_masses_by_direction_mₑ": {"in the ab plane": 1.3, "along c": 5.7}, "hole_density_of_states_mass_mₑ": 2.4, "effective_density_of_valence_states_at_300_K_per_cm3": 9.5e+19, "valence_top_at": "near k = (0, 0, 0.33)", "distance_to_the_next_valence_band_eV": 0.88}, "structure": {"cell": {"a": 7.461, "c": 18.967}, "sites": [["Tl", "3a", 0, 0, 0], ["Ac", "3a", 0, 0, 0.2134], ["Ac", "3a", 0, 0, 0.7302], ["Pa", "3a", 0, 0, 0.5214], ["S", "9b", 0.0459, 0.3436, 0.1172], ["S", "9b", 0.0712, 0.6846, 0.2781]], "relaxed_in": "r²SCAN+rVV10", "starting_structure": "a calculated one from the Alexandria database"}, "ground_state": {"method": "r²SCAN+rVV10", "program": "dft", "energy_above_hull_meV_per_atom": 79, "magnetic_order": "none"}, "notes_on_the_results": {"notes": ["Electrons, whose edge lies at the zone-boundary point k = (0.5, 0, 0.5): 50 mₑ in the ab plane and 77 along c, with a harmonic mean of 57. Their density-of-states mass, with all bands and valleys, is 21.8 mₑ. At the edge's own wavevector, the next band lies 0.27 eV higher. Among the states within 0.1 eV of the edge, that vertical distance falls to about 0.17 eV."], "on_the_method": {"known_error": "We have no test on bands as narrow as its electrons', whose masses depend strongly on the functional, and whose real carriers often hop as small polarons."}}, "run_times": {"this_property": ["r²SCAN+rVV10 single point with band energies, 2 runs (10 atoms, 3×3×3 k-mesh): 29 s (bands at 1 k-point) and 68 s (bands at 40 k-points) on 4 vCPUs (Intel Xeon).", "r²SCAN+rVV10 single point with band energies, 4 runs (10 atoms, 3×3×3 k-mesh): from 32 s (bands at 77 k-points) to 62 s (bands at 320 k-points) on 16 vCPUs, summing to 2.8 min.", "BoltzTraP2, band interpolation and Boltzmann transport (10 atoms, 7 bands, 252 irreducible k-points): 5 s on 4 vCPUs (Intel Xeon).", "Together these used 52 vCPU-minutes."]}}